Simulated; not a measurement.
{"formula": "K2AuInCl6", "space_group": "P1", "property": "relaxed structure and formation energy", "method": {"name": "r²SCAN+rVV10", "program": "dft"}, "notes": ["The values with spin–orbit coupling rest on a further run, with no atom moved. All the others leave it out.", "The hull is built from a list of measured and predicted phases of these elements, in the same method. Most of those were relaxed by a learned potential and then loosely by DFT, which in a few left the potential's cell as it was.", "In our tests the cohesive energies of 22 transition metals missed by 0.4 eV per atom on average, and a compound carries its elements' errors in proportion.", "A label such as K1 counts that element's sites, in the structure's order.", "The formation energy is relative to bcc K, fcc Au, fcc In and Cl₂ molecules.", "In our tests on compounds of Rh, Ir, Pd, Pt or Au with oxygen or a halogen, the gap in r²SCAN+rVV10 was typically 30 to 50% narrower than HSE06's, which may itself be too wide.", "With spin–orbit coupling a gap in r²SCAN+rVV10 is usually too narrow, so it needn't be nearer the real one than the gap without."], "caution": "Some of these results are doubtful; see the notes after them.", "structure": {"cell": {"a": 7.486, "b": 7.47, "c": 7.147, "alpha": 90.59, "beta": 119.11, "gamma": 121.97}, "sites": [["K", "1a", 0, 0, 0], ["K", "1a", 0.0726, 0.5268, 0.5622], ["Au", "1a", 0.7431, 0.9671, 0.4333], ["In", "1a", 0.5155, 0.2757, 0.7417], ["Cl", "1a", 0.401, 0.4594, 0.466], ["Cl", "1a", 0.4132, 0.4082, 0.962], ["Cl", "1a", 0.5091, 0.0833, 0.411], ["Cl", "1a", 0.5645, 1.014, 0.931], ["Cl", "1a", 0.9828, 0.5682, 0.954], ["Cl", "1a", 1.0122, 0.8977, 0.4512]], "relaxed_in": "r²SCAN+rVV10", "before_relaxation": {"source": "a calculated one from the Alexandria database", "space_group": "P1", "cell": {"a": 7.603, "b": 7.619, "c": 7.809, "alpha": 92.19, "beta": 117.67, "gamma": 118.92}, "sites": [["K", "1a", 0, 0, 0], ["K", "1a", 0.0527, 0.5143, 0.5706], ["Au", "1a", 0.7258, 0.9524, 0.3915], ["In", "1a", 0.4611, 0.242, 0.6833], ["Cl", "1a", 0.3232, 0.3993, 0.421], ["Cl", "1a", 0.3371, 0.3468, 0.8876], ["Cl", "1a", 0.4949, 0.0728, 0.3706], ["Cl", "1a", 0.5233, 0.9852, 0.8407], ["Cl", "1a", 0.8939, 0.5371, 0.8754], ["Cl", "1a", 0.9812, 0.8656, 0.4045]]}}, "values": {"formation_energy_eV_per_atom": -1.553, "energy_above_hull_meV_per_atom": 60, "cohesive_energy_eV_per_atom": 3.17, "band_gap_eV": 3.22, "gap_is_direct": false, "least_direct_gap_eV": 3.43, "density_g_per_cm3": 3.62, "volume_Å3_per_atom": 27.63, "magnetic_order": "none", "formation_energy_with_spin_orbit_eV_per_atom": -1.546, "band_gap_with_spin_orbit_eV": 3.01, "least_direct_gap_with_spin_orbit_eV": 3.23, "dimensions_of_bonding": 3, "is_polar": true, "nearest_neighbours_Å": {"Au–Cl": 2.28, "In–Cl": 2.45, "K–Cl": 3.09}, "neighbours": {"K1": "7 Cl (6 at 3.11 to 3.32 and 1 at 3.85 Å) and 1 Au at 3.47 Å [2 more Cl at 4.04 to 4.14 Å]", "K2": "6 Cl at 3.09 to 3.29 Å", "Au": "3 Cl (2 at 2.28 and 1 at 3.26 Å, the nearest two 172° apart) [AuCl₃, flat, with angles of 82, 94 and 172°; 1 more Cl at 3.36 Å]", "In": "6 Cl at 2.45 to 2.74 Å [InCl₆ octahedron, uneven bonds, angles 77 to 102°]", "Cl1": "1 In at 2.48 Å and 3 K (1 at 3.12, 1 at 3.32 and 1 at 3.85 Å)", "Cl2 and Cl5": "1 In at 2.45 Å and 2 K at 3.13 to 3.29 Å", "Cl3 and Cl6": "1 Au at 2.28 Å, 1 In at 2.72 to 2.74 Å (Au–Cl–In 110 to 131°) and 2 K at 3.09 to 3.29 Å", "Cl4": "1 In at 2.47 Å, 2 K at 3.11 and 3.15 Å and 1 Au at 3.26 Å"}, "shortest_distances_of_other_pairs_Å": {"K–Au": 3.35}, "lowest_mixture_of_other_formulas": [{"formula": "K3InCl6", "space_group": "P2_1/c", "share_of_atoms": 0.556, "formation_energy_eV_per_atom": -2.017, "structure_is_from": "the Materials Project"}, {"formula": "KAuCl4", "space_group": "P2_1/c", "share_of_atoms": 0.2, "formation_energy_eV_per_atom": -1.166, "structure_is_from": "the Materials Project"}, {"formula": "InCl3", "space_group": "C2/m", "share_of_atoms": 0.178, "formation_energy_eV_per_atom": -1.461, "structure_is_by_analogy": true}, {"formula": "Au", "share_of_atoms": 0.067}], "energy_above_that_mixture_meV_per_atom": 60}, "notes_on_the_results": {"notes": ["DFT reaches this structure both by itself and after a learned potential has taken the relaxation's first steps. No distortion of lower symmetry was looked for, except any that an order of spins or orbitals brings, so the crystal may be unstable against one.", "The crystal's relaxation moved far from the starting structure.", "Through its 3 Cl, Au shares corners with 3 In. Through its 6 Cl, In shares corners with 3 Au. That count leaves out K.", "Another structure of this formula, one from the Materials Project in space group Fm-3m, lies 71 meV per atom above the crystal.", "No moments survive from a start with parallel spins.", "The band gap is indirect, from the zone-boundary point k = (0.5, 0, −0.5) to Γ. The least direct gap lies at Γ. Here k is in the reciprocal axes of the conventional cell."], "on_the_method": {"known_error": "On compounds with a large volume per atom in our tests, it missed measured formation enthalpies by 0.06 eV per atom and volumes by 1.7% on average. Its competing phases and elements may have used any of our builds. Put on one zero, their energies agreed within 0.13 meV per atom in nine of ten, but about one magnetic run in fifty ended in another state."}}, "run_times": {"relaxation_and_ground_state": ["The learned potential PET-MAD, first guess at the structure, which DFT may not use (10 atoms): 11 s on 4 vCPUs (AMD EPYC).", "r²SCAN+rVV10 single point, 3 runs (10 atoms, 3×3×3 k-mesh): from 23 s (spin-polarised) to 47 s on 4 vCPUs (Intel Xeon), summing to 1.8 min.", "r²SCAN+rVV10 single point (10 atoms, 150 k-points): 17 s on 16 vCPUs (Intel Xeon).", "r²SCAN+rVV10 relaxation, 3 runs (10 atoms, 3×3×3 k-mesh): from 5 s (2 steps) to 16 s (7 steps) on 16 vCPUs (Intel Xeon), summing to 36 s.", "r²SCAN+rVV10 single point with band energies (10 atoms, 48 k-points, bands at 112 k-points): 19 s on 16 vCPUs (Intel Xeon).", "r²SCAN+rVV10 single point with band energies (10 atoms, 48 k-points, bands at 14 k-points): 16 s on 4 vCPUs (Intel Xeon).", "r²SCAN+rVV10+SOC single point with band energies, 2 runs (10 atoms, 3×3×3 k-mesh): 16 s (with a search for the band edges over many further k-points) and 18 s (bands at 13 k-points) on 16 vCPUs (Intel Xeon).", "Together these used 37 vCPU-minutes."]}}